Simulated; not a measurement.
{"title": "The residual resistivity of CuAl2 (θ phase) with Si on sites of Al, 11.9 for each 100 of all its sites, which is 18% of its Al sites", "composition, at.%": {"Cu": 33.3, "Al": 54.8, "Si": 11.9}, "the perfect crystal": "CuAl2 (θ phase), I4/mcm (140)", "series": ["The residual resistivity of CuAl2 (θ phase) with Si on sites of Al", "The residual resistivity of CuAl2 (θ phase) with defects, about 12 for each 100 of all the crystal's sites", "The residual resistivity of aluminides with Si on sites of Al, about 12 for each 100 of all the crystal's sites"], "method": "The Kubo–Greenwood formula, summed by our own script on the levels and velocities of plane-wave PAW DFT in VASP 6.6.1, in r²SCAN, PBEsol and LDA, all on structures that PBEsol relaxed at 400 eV on 2×2×2 k-points. Each method has one self-consistent run on each cell, on 8 other inequivalent k-points, at 400 eV, with a Gaussian smearing of 0.1 eV and the PBE PAW datasets Al, Si and Cu. The runs have no spin, and no moments were tried. A periodic cell conducts perfectly by itself, so each one's conductivity, as a mean over directions, was summed with an added scattering rate η of 0.1 to 0.5 eV (a Lorentzian's half width), and fitted to 1/(ρ + aη) + cη. The result is the cells' mean ρ, and the extrapolation is our own. The atoms are at rest, so it leaves out phonons, as well as grain boundaries, surfaces, spin–orbit coupling and localisation beyond the cell.", "structures found by": "Three supercells of different shapes each had 70 Cu and 140 Al sites. In each, 25 random Al atoms were replaced by Si. Each cell was shaken and relaxed on the learned potential PET-MAD, and PBEsol then relaxed its atoms and its cell. The disorder is frozen in, and wasn't annealed. We didn't calculate whether the crystal would hold so much, or would hold it in this form, so a real film may instead have other defects, clusters or a second phase.", "our tests": "We compared about 680 of our results with about 3 defects for each 100 sites, in PBEsol, with the dilute limit by another method and program, which they needn't match exactly. In hosts with ample carriers, about 530 defects with no spin gave a median of 0.99 times that limit, with four fifths between 0.78 and 1.22 times, and all between 0.3 and 2.5. Another 70 weak scatterers, whose limit is under 5 µΩ·cm, gave 0.8 to 2.3 times, and 34 that were run with spin 0.2 to 1.9. In semimetals and other hosts with few carriers, 46 gave 0.1 to 3.3 times. That leaves out the cases that we call unresolved and ten whose guests lay in another place, and no larger amount was compared. The functionals share these errors, so their spread is no bound on them.", "lab check": "This method narrowly passed its lab check on crystals. r²SCAN (or PBEsol, for three with moments) was off by a factor of 1.32 on average, where our limit for passing is 1.35, against the measured residual resistivities of 21 crystals with 2 to 26% of vacancies or solutes. It gave 0.6 to 1.3 times the measured value, but 3.5 times for one nitride whose perfect crystal is unstable. It put in the right order all ten pairs that differ only in amount, and whose measured values differ by over 20%. None had interstitials or exchanged atoms, and none was of NiAl, TiN, Ru, Mo, Rh or Ir.", "results": {"r²SCAN": {"the residual resistivity, in µΩ·cm": 13.9, "the same from each cell alone, µΩ·cm": [14.6, 13.7, 13.4], "the same from η of 0.2 to 0.6 eV, µΩ·cm": 15.1, "the same for the perfect crystal, which should give zero, µΩ·cm": 0.8, "states at the Fermi level, per eV and atom": 0.27, "the perfect crystal's states there": 0.29}, "PBEsol": {"the residual resistivity, in µΩ·cm": 12.4, "the same from each cell alone, µΩ·cm": [13.1, 12.4, 11.8], "the same from η of 0.2 to 0.6 eV, µΩ·cm": 13.6, "the same for the perfect crystal, which should give zero, µΩ·cm": 0.7, "states at the Fermi level, per eV and atom": 0.29, "the perfect crystal's states there": 0.31}, "LDA": {"the residual resistivity, in µΩ·cm": 12.2, "the same from each cell alone, µΩ·cm": [12.9, 12.1, 11.5], "the same from η of 0.2 to 0.6 eV, µΩ·cm": 13.3, "the same for the perfect crystal, which should give zero, µΩ·cm": 0.7, "states at the Fermi level, per eV and atom": 0.28, "the perfect crystal's states there": 0.31}}, "the methods' range, as % of their mean": 13, "the resistivity over the number of defects for each 100 of all the sites, µΩ·cm": {"r²SCAN": 1.2, "PBEsol": 1.0, "LDA": 1.0}, "each element's rough share of the states at the Fermi level within the atoms' spheres, in r²SCAN, %": {"Cu": 53, "Al": 36, "Si": 11}, "the relaxed cells, in PBEsol": {"density, g/cm³": 4.59, "the perfect crystal's density, g/cm³": 4.49, "swelling over the perfect crystal with as many sites, % by volume (unsure by 0.5 points or more)": -1.9, "the largest principal strain of any cell against the perfect crystal, at equal volumes, % (unsure by up to 2 points)": 1.3, "rms move of the atoms from their sites, Å": 0.06, "shortest and typical distance from an atom of the first element to the nearest of the second, Å": {"Si–Si": [2.47, 3.14], "Si–Cu": [2.44, 2.48], "Si–Al": [2.53, 2.58], "Cu–Cu": [2.34, 2.41], "Cu–Al": [2.48, 2.52], "Al–Al": [2.64, 2.7]}}, "the first cell": {"vectors, Å": [[-11.894, -5.965, 4.875], [-5.903, 11.87, -4.839], [-2.955, -8.896, -12.079]], "atoms, Å": [["Al", -16.79, -2.01, -9.66], ["Al", -15.72, -6.83, -7.21], ["Al", -15.85, -4.97, -9.66], ["Al", -16.94, -3.85, -7.2], ["Al", -13.91, 0.84, -12.08], ["Al", -12.75, -3.89, -9.63], ["Al", -12.76, -2.07, -12.1], ["Al", -13.89, -0.98, -9.61], ["Al", -9.84, -0.98, -12.05], ["Al", -9.74, 0.86, -14.49], ["Al", -10.9, 1.98, -12.06], ["Al", -12.84, -9.9, -4.74], ["Al", -12.73, -8.07, -7.19], ["Al", -13.92, -6.92, -4.77], ["Al", -9.87, -6.88, -7.24], ["Al", -9.83, -5.04, -9.65], ["Al", -10.93, -3.95, -7.26], ["Al", -7.97, 0.94, -12.06], ["Al", -6.83, -3.94, -9.65], ["Al", -6.86, -2.0, -12.09], ["Al", -7.9, -0.93, -9.69], ["Al", -7.96, -4.98, -7.26], ["Al", -12.8, 1.97, -9.66], ["Al", -6.92, -8.01, -7.22], ["Al", -7.97, -6.92, -4.83], ["Al", -4.96, -2.01, -9.68], ["Al", -3.87, -5.0, -9.66], ["Al", -5.0, -3.92, -7.24], ["Al", -10.95, -7.96, -4.79], ["Al", -15.72, -0.97, -7.23], ["Al", -15.77, 0.93, -9.62], ["Al", -16.83, 1.99, -7.22], ["Al", -13.82, 0.93, -7.23], ["Al", -12.83, -2.04, -7.2], ["Al", -10.89, 3.9, -9.67], ["Al", -9.82, 0.97, -9.68], ["Al", -10.91, 2.0, -7.25], ["Al", -2.08, -5.06, -7.22], ["Al", -6.88, 2.0, -9.64], ["Al", -7.89, 4.96, -9.63], ["Al", -9.86, -6.91, -2.37], ["Al", -9.82, -5.02, -4.83], ["Al", -10.93, -3.91, -2.35], ["Al", -8.02, 0.88, -7.23], ["Al", -6.91, -3.91, -4.83], ["Al", -6.86, -2.02, -7.23], ["Al", -7.92, -0.95, -4.83], ["Al", -16.85, -2.06, -4.78], ["Al", -3.89, -0.96, -7.23], ["Al", -15.82, -5.0, -4.74], ["Al", -5.0, -2.01, -4.84], ["Al", -9.82, 4.98, -7.21], ["Al", -3.92, -5.03, -4.8], ["Al", -4.98, -3.94, -2.42], ["Al", -13.89, -5.0, -2.4], ["Al", -12.83, -7.97, -2.41], ["Al", -2.04, -0.93, -4.85], ["Al", -16.93, 3.8, -4.81], ["Al", -15.75, -0.92, -2.32], ["Al", -15.68, 0.85, -4.79], ["Al", -16.84, 1.99, -2.38], ["Al", -7.96, -4.98, -2.4], ["Al", -12.7, 2.09, -4.81], ["Al", -12.81, 3.89, -7.25], ["Al", -13.92, 4.99, -4.82], ["Al", -13.85, 0.99, -2.35], ["Al", -12.84, -3.92, 0.03], ["Al", -12.84, -2.01, -2.36], ["Al", -13.87, -0.95, 0.04], ["Al", -9.77, -0.88, -2.39], ["Al", -9.81, 0.93, -4.81], ["Al", -10.95, 2.03, -2.41], ["Al", -7.91, 6.89, -7.25], ["Al", -6.78, 2.12, -4.82], ["Al", -6.78, 3.85, -7.24], ["Al", -7.91, 4.99, -4.8], ["Al", -10.91, -2.02, 0.03], ["Al", -15.8, 4.98, -2.41], ["Al", -9.86, -4.98, 0.03], ["Al", -10.92, -3.96, 2.43], ["Al", -6.81, -3.87, 0.02], ["Al", -6.86, -2.04, -2.45], ["Al", -7.95, -0.94, 0.01], ["Al", -3.93, -0.95, -2.42], ["Al", -3.92, 0.95, -4.83], ["Al", -5.03, 2.09, -2.36], ["Al", -2.02, 0.95, -2.46], ["Al", -6.79, 8.04, -4.84], ["Al", -0.97, -1.99, -2.39], ["Al", -2.15, -0.83, 0.01], ["Al", -13.87, 6.91, -2.41], ["Al", -12.76, 2.08, 0.05], ["Al", -12.87, 3.93, -2.36], ["Al", -9.89, 4.95, -2.4], ["Al", -9.8, 6.88, -4.83], ["Al", -10.87, 7.91, -2.42], ["Al", -9.85, 0.92, 0.03], ["Al", -13.94, -6.86, -9.62], ["Al", -7.98, 6.87, -2.44], ["Al", -6.91, 1.98, 0.04], ["Al", -10.86, -3.95, -12.11], ["Al", -3.85, 4.98, -2.41], ["Al", -15.76, 0.94, 0.08], ["Al", -11.0, -8.05, -9.67], ["Al", -9.82, -10.96, -9.62], ["Al", -7.91, -5.0, -12.05], ["Al", -6.84, -9.83, -9.61], ["Al", -7.95, -6.93, -9.69], ["Al", -16.81, -7.94, -9.62], ["Al", -12.84, -2.05, 2.42], ["Al", -4.98, -3.89, -12.08], ["Al", -13.95, -11.01, -7.24], ["Al", -18.76, -3.88, -9.64], ["Al", -18.65, -2.09, -12.06], ["Al", -19.74, -0.99, -9.63], ["Si", -5.0, -8.0, -9.56], ["Si", -13.9, -5.02, -7.26], ["Si", -10.91, -2.06, -9.68], ["Si", -3.95, -6.87, -7.23], ["Si", -12.76, -3.9, -4.79], ["Si", -13.89, -0.95, -4.84], ["Si", -9.81, -0.95, -7.28], ["Si", -18.74, -2.03, -7.2], ["Si", -10.98, -2.13, -4.77], ["Si", -4.98, 2.01, -7.3], ["Si", -18.74, 1.96, -4.78], ["Si", -10.87, 3.91, -4.81], ["Si", -7.96, 0.93, -2.39], ["Si", -4.95, 3.97, -4.83], ["Si", -16.86, -3.92, -12.03], ["Si", -4.99, -2.06, 0.01], ["Si", -13.85, -5.01, -12.07], ["Si", -12.83, -9.86, -9.68], ["Si", -6.86, 3.94, -2.37], ["Si", -16.92, 3.93, -0.01], ["Si", -7.93, -0.97, -14.44], ["Si", -15.73, -0.98, -12.06], ["Si", -10.92, -9.85, -7.18], ["Si", -3.98, 0.97, -0.03], ["Si", -3.85, -6.85, -12.15], ["Cu", -17.84, -5.93, -8.42], ["Cu", -5.89, 0.03, -10.88], ["Cu", -14.81, -3.02, -10.87], ["Cu", -14.82, -3.05, -8.42], ["Cu", -11.84, -0.01, -13.28], ["Cu", -11.86, -0.08, -10.84], ["Cu", -14.82, -8.93, -6.01], ["Cu", -14.86, -8.95, -3.56], ["Cu", -11.91, -5.98, -8.43], ["Cu", -11.94, -5.91, -6.02], ["Cu", -8.89, -2.98, -10.86], ["Cu", -8.92, -2.93, -8.46], ["Cu", -8.95, -8.96, -6.03], ["Cu", -14.82, 2.94, -8.44], ["Cu", -5.91, -6.0, -8.46], ["Cu", -5.94, -5.96, -6.04], ["Cu", -17.8, -0.05, -8.4], ["Cu", -17.79, -0.03, -6.0], ["Cu", -14.78, -3.03, -5.99], ["Cu", -14.79, -2.96, -3.6], ["Cu", -11.79, -0.09, -8.43], ["Cu", -11.8, -0.09, -6.01], ["Cu", -8.86, 3.03, -10.89], ["Cu", -8.87, 2.96, -8.44], ["Cu", -11.88, -5.89, -3.61], ["Cu", -11.89, -5.97, -1.18], ["Cu", -8.98, -2.91, -6.04], ["Cu", -8.97, -2.94, -3.63], ["Cu", -5.92, 0.01, -8.43], ["Cu", -5.93, 0.05, -6.04], ["Cu", -5.95, -5.96, -3.61], ["Cu", -11.84, 5.9, -6.02], ["Cu", -2.93, -3.01, -6.02], ["Cu", -2.95, -2.98, -3.63], ["Cu", -5.88, 5.94, -8.46], ["Cu", -5.9, 5.94, -6.01], ["Cu", -14.81, 2.92, -6.0], ["Cu", -14.83, 2.94, -3.6], ["Cu", -14.92, -2.99, -1.18], ["Cu", -3.0, 2.98, -3.64], ["Cu", -11.86, -0.07, -3.63], ["Cu", -11.85, 0.01, -1.19], ["Cu", -8.87, 2.96, -6.01], ["Cu", -8.84, 2.96, -3.59], ["Cu", -11.9, -5.98, 1.23], ["Cu", -11.9, -5.95, 3.69], ["Cu", -8.88, -2.95, -1.19], ["Cu", -8.89, -2.94, 1.24], ["Cu", -5.96, 0.07, -3.6], ["Cu", -5.92, -0.01, -1.19], ["Cu", -8.89, 8.93, -6.04], ["Cu", -8.86, 8.95, -3.63], ["Cu", -14.87, 3.02, -1.14], ["Cu", -17.89, -5.91, -10.84], ["Cu", -11.86, 5.9, -3.62], ["Cu", -11.9, 5.91, -1.17], ["Cu", -11.85, 0.0, 1.25], ["Cu", -14.79, -8.95, -8.41], ["Cu", -8.89, 2.94, -1.21], ["Cu", -11.9, -5.93, -10.86], ["Cu", -5.89, 5.95, -3.6], ["Cu", -8.86, -2.98, -13.29], ["Cu", -11.86, -11.83, -8.41], ["Cu", -11.84, -11.87, -6.03], ["Cu", -8.86, -8.97, -10.87], ["Cu", -8.95, -8.95, -8.44], ["Cu", -2.94, 2.92, -1.2], ["Cu", -5.83, -6.06, -10.88], ["Cu", -8.92, 3.01, -15.71], ["Cu", -8.9, 3.0, -13.29]]}, "run_times": ["relaxations with the learned potential PET-MAD, and not DFT, 4 runs (210 atoms): 36 to 43 s each on 4 vCPUs (AMD EPYC, Intel Xeon).", "PBEsol relaxation, in VASP, 4 runs (210 atoms): 405 to 3,073 s each on 32 vCPUs (AMD EPYC, Intel Xeon).", "r²SCAN single point with optical matrix elements, in VASP, 6 runs (210 atoms): 1,344 to 3,957 s each on 32 vCPUs (AMD EPYC, Intel Xeon).", "PBEsol single point with optical matrix elements, in VASP, 6 runs (210 atoms): 1,406 to 2,139 s each on 32 vCPUs (AMD EPYC, Intel Xeon).", "LDA single point with optical matrix elements, in VASP, 6 runs (210 atoms): 1,277 to 1,854 s each on 32 vCPUs (AMD EPYC, Intel Xeon)."]}